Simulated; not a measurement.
{"formula": "LaMoF6", "space_group": "C2/m", "property": "band gap", "method": {"name": "HSE06, without phonons or spin–orbit coupling", "program": "dft", "known_error": "In our one test on a magnet of a 4d or 5d metal HSE06's gap was about 2 eV wider than the measured one, and in 44 magnetic insulators of 3d metals it missed by 0.7 eV on average."}, "notes": ["The least direct gap is taken within one spin.", "Excitations within a partly filled d shell can absorb light far below this gap.", "An atomic sphere holds only a third to three quarters of a 4d or 5d ion's spin.", "Coordinates of k are in the reciprocal axes of the conventional cell.", "The remaining notes are on the crystal's structure and ground state.", "The gap in r²SCAN+U may be too narrow, but a U on Mo or W can also open a gap in a crystal that is really a metal.", "r²SCAN+U can choose the wrong magnetic order, or give one to a crystal that really has none."], "caution": "The crystal's structure or ground state is in some doubt; see the notes after the results.", "values": {"band_gap_eV": 4.28, "gap_type": "between opposite spins", "valence_top_at": "zone-boundary point k = (0, 0, 0.5)", "conduction_bottom_at": "Γ", "least_direct_gap_eV": 4.61, "least_direct_gap_at": "Γ", "sizes_of_the_largest_moments_within_atomic_spheres_μB": {"Mo": 1.71}}, "structure": {"cell": {"a": 6.661, "b": 6.4, "c": 5.652, "beta": 108.71}, "sites": [["La", "2a", 0, 0, 0], ["Mo", "2d", 0, 0.5, 0.5], ["F", "4i", 0.1828, 0, 0.4461], ["F", "8j", 0.1058, 0.2994, 0.8031]], "relaxed_in": "r²SCAN+U (U = 2.7 eV on Mo)", "starting_structure": "a calculated one from the Alexandria database"}, "ground_state": {"method": "r²SCAN+U", "program": "dft", "energy_above_hull_meV_per_atom": 89, "band_gap_eV": 3.87, "magnetic_order": "ferromagnetic", "kind_of_order_is_decided_in_this_method": false}, "notes_on_the_results": {"notes": ["The valence top is in the majority spin, and the conduction bottom in the other.", "The remaining notes are on the crystal's structure and ground state.", "The magnetic order is undecided, since the lowest states are too close to rank with confidence."]}, "run_times": {"this_property": ["HSE06 single point with band energies (8 atoms, 45 k-points, bands at 5 k-points, spin-polarised): 14 s on 16 vCPUs (AMD EPYC).", "PBEsol+U single point (8 atoms, 30 k-points, spin-polarised): 6 s on 4 vCPUs (AMD EPYC).", "HSE06 single point (8 atoms, 45 k-points, spin-polarised): 11 s on 16 vCPUs (AMD EPYC).", "Together these used 7.1 vCPU-minutes."]}}